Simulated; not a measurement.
{"formula": "BaTe2", "space_group": "C2/m", "property": "relaxed structure and formation energy", "method": {"name": "r²SCAN+rVV10", "program": "dft", "known_error": "On layered crystals in our tests, it missed measured formation enthalpies by 0.08 eV per atom and volumes by 1.9% on average. Its competing phases and elements may have used any of our builds. Put on one zero, their energies agreed within 0.13 meV per atom in nine of ten, but about one magnetic run in fifty ended in another state."}, "notes": ["A learned potential took the relaxation's first steps, and DFT finished it. No distortion of lower symmetry was looked for, except any that an order of spins or orbitals brings, so the crystal may be unstable against one.", "The values with spin–orbit coupling rest on a further run, with no atom moved. All the others leave it out.", "The hull is built from a list of measured and predicted phases of these elements, in the same method. Most of those were relaxed by a learned potential and then loosely by DFT, which in a few left the potential's cell as it was.", "The formation energy is relative to bcc Ba and trigonal Te."], "caution": "Some of these results are doubtful; see the notes after them.", "values": {"formation_energy_eV_per_atom": -1.348, "energy_above_hull_meV_per_atom": 85, "cohesive_energy_eV_per_atom": 3.76, "band_gap_eV": 0.25, "gap_is_direct": false, "least_direct_gap_eV": 0.33, "density_g_per_cm3": 5.43, "volume_Å3_per_atom": 40.05, "magnetic_order": "none", "formation_energy_with_spin_orbit_eV_per_atom": -1.342, "band_gap_with_spin_orbit_eV": 0.24, "least_direct_gap_with_spin_orbit_eV": 0.3, "dimensions_of_bonding": 2, "is_polar": false, "nearest_neighbours_Å": {"Te–Te": 2.83, "Ba–Te": 3.53}, "neighbours": {"Ba": "10 Te (4 at 3.53, 4 at 3.65 and 2 at 4.29 Å)", "Te": "1 Te at 2.83 Å and 5 Ba (2 at 3.53, 2 at 3.65 and 1 at 4.29 Å)"}, "lowest_mixture_of_other_formulas": [{"formula": "BaTe3", "space_group": "P-42_1m", "share_of_atoms": 0.667, "formation_energy_eV_per_atom": -1.085, "structure_is_from": "the Materials Project"}, {"formula": "BaTe", "space_group": "Fm-3m", "share_of_atoms": 0.333, "formation_energy_eV_per_atom": -2.114, "structure_is_from": "the Materials Project"}], "energy_above_that_mixture_meV_per_atom": 80}, "structure": {"cell": {"a": 11.308, "b": 4.654, "c": 4.674, "beta": 102.36}, "sites": [["Ba", "2a", 0, 0, 0], ["Te", "4i", 0.3723, 0, 0.4537]], "relaxed_in": "r²SCAN+rVV10", "before_relaxation": {"source": "a calculated one from the Alexandria database", "space_group": "C2/m", "cell": {"a": 11.5, "b": 4.667, "c": 4.724, "beta": 92.85}, "sites": [["Ba", "2a", 0, 0, 0], ["Te", "4i", 0.3749, 0, 0.4892]]}}, "notes_on_the_results": {"notes": ["With a gap as narrow as this crystal's, r²SCAN+rVV10 can put the wrong valley lowest, as it does in Ge.", "In a separate calculation of its elastic constants at 0 K, a strain lowered the structure's energy, so it came out mechanically unstable. These values are for it undistorted.", "Through its 10 Te, Ba shares faces with 4 Ba, and edges with 12 Ba.", "The strongest bonds, judged by their lengths, form layers, and the shortest contact between those is Te–Te at 3.71 Å.", "The crystal lies 85 meV per atom above another structure of this formula, one from the Materials Project in space group I4/mcm. That structure has a formation energy of −1.433 eV per atom and 38.5 Å³ per atom, and is listed with 6 atoms in its primitive cell. On its own mesh of k-points, that structure's gap is 0.7 eV in r²SCAN+rVV10 (a full calculation, which looks between those k-points, may find it up to 1 eV narrower, or closed). The Materials Project or the COD lists a sample in that space group.", "No moments survive from a start with parallel spins.", "The band gap is indirect, from the zone-boundary point k = (1, 0, −0.5) to the zone-boundary point k = (1, 0, 0). The least direct gap lies at the zone-boundary point k = (1, 0, −0.5). Here k is in the reciprocal axes of the conventional cell.", "Spin–orbit coupling changes the gap by at most a third, and on average narrows the direct gaps by under a third of the least one, so the bands are taken not to be inverted by it.", "In r²SCAN+rVV10, a gap as narrow as this crystal's is often half the real one, or less."]}, "run_times": {"relaxation_and_ground_state": ["The learned potential PET-MAD, first guess at the structure, which DFT may not use (3 atoms): 11 s on 4 vCPUs (AMD EPYC).", "r²SCAN+rVV10 single point, 4 runs (3 atoms): from 6 s (120 k-points, light settings) to 13 s (72 k-points, spin-polarised) on 4 vCPUs (Intel Xeon), summing to 41 s.", "r²SCAN+rVV10 relaxation, 2 runs (3 atoms, 162 k-points): 8 s (2 steps) and 20 s (9 steps) on 4 vCPUs.", "r²SCAN+rVV10 relaxation (3 atoms, 360 k-points, 3 steps): 8 s on 16 vCPUs (AMD EPYC).", "r²SCAN+rVV10 single point with band energies, 2 runs (3 atoms, 216 k-points): 10 s (bands at 21 k-points) and 23 s (bands at 265 k-points) on 4 vCPUs (Intel Xeon).", "r²SCAN+rVV10+SOC single point with band energies (3 atoms, 120 k-points, bands at 11 k-points): 22 s on 4 vCPUs (Intel Xeon).", "r²SCAN+rVV10+SOC single point with band energies (3 atoms, 120 k-points, with a search for the band edges over many further k-points): 8 s on 16 vCPUs (Intel Xeon).", "Together these used 13 vCPU-minutes."]}}